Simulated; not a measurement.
{"formula": "C18H18O4", "space_group": "P-1", "property": "relaxed structure and formation energy", "method": {"name": "r²SCAN+rVV10", "program": "dft", "known_error": "On molecular and organic crystals with hydrogen in our tests, none with a Hubbard U, it put 14 formation energies 0.1 eV per atom below their measured enthalpies, and made volumes 5% too small, on average. Its competing phases and elements may have used any of our builds. Put on one zero, their energies agreed within 0.13 meV per atom in nine of ten, but about one magnetic run in fifty ended in another state."}, "notes": ["The hull is built from a list of measured and predicted phases of these elements, in the same method. Most of those were relaxed by a learned potential and then loosely by DFT, which in a few left the potential's cell as it was.", "The formation energy leaves out zero-point energy, which matters with so much hydrogen.", "The cohesive energy is relative to free atoms, and not to free molecules.", "An organic compound can lie far above the hull and still keep, since its bonds change only over high barriers.", "The groups are judged by their atoms' distances, and leave out bonds to metals.", "A label such as C1 counts that element's sites, in the structure's order.", "The formation energy is relative to graphite, H₂ molecules and O₂ molecules.", "Our list of phases has no other structure of this formula, so none was compared.", "In a crystal of molecules, the gap in r²SCAN+rVV10 was typically 35 to 45% narrower than by G₀W₀ in our tests."], "values": {"formation_energy_eV_per_atom": -0.198, "energy_above_hull_meV_per_atom": 203, "cohesive_energy_eV_per_atom": 5.0, "band_gap_eV": 3.11, "gap_is_direct": false, "least_direct_gap_eV": 3.23, "density_g_per_cm3": 1.4, "volume_Å3_per_atom": 8.84, "magnetic_order": "none", "covalent_groups_of_non_metals_per_formula_unit": {"C18H18O4": 1}, "dimensions_of_bonding": 0, "is_polar": false, "nearest_neighbours_Å": {"C–H": 1.08, "C–O": 1.23, "C–C": 1.37}, "neighbours": {"C1, C2, C3 and C5": "1 H at 1.08 to 1.09 Å and 2 C at 1.37 to 1.40 Å (C–C–C 119 to 121°)", "C4": "3 C (2 at 1.40 and 1 at 1.46 Å)", "C6": "1 O at 1.35 Å and 2 C at 1.40 Å", "C7": "1 H at 1.11 Å, 1 O at 1.23 Å and 1 C at 1.46 Å (O–C–C 124°)", "C8": "2 H at 1.09 Å (108° apart), 1 O at 1.44 Å and 1 C at 1.51 Å (O–C–C 107°)", "C9": "2 H at 1.09 and 1.10 Å (107° apart) and 2 C at 1.51 and 1.53 Å (C–C–C 114°)", "H1, H2, H3, H4, H5, H6, H7, H8 and H9": "1 C at 1.08 to 1.11 Å", "O1": "1 C at 1.23 Å", "O2": "2 C at 1.35 and 1.44 Å (119° apart)"}, "lowest_mixture_of_other_formulas": [{"formula": "C", "share_of_atoms": 0.388}, {"formula": "CH4", "space_group": "I-43m", "share_of_atoms": 0.312, "formation_energy_eV_per_atom": -0.258, "structure_is_from": "the Materials Project"}, {"formula": "H2O", "space_group": "R-3", "share_of_atoms": 0.3, "formation_energy_eV_per_atom": -1.067, "structure_is_from": "the Materials Project"}], "energy_above_that_mixture_meV_per_atom": 203}, "measured": ["Measured at 190 K: a = 4.497 Å, b = 7.951 Å, c = 11.068 Å, α = 73.85°, β = 84.79° and γ = 80.90° (Acta Crystallographica E, 2013; COD 2237200). The relaxed volume is 5.7% smaller. In the measured cell, the relaxed fractional coordinates put every atom but H within 0.11 Å of its measured place, and every H within 0.20 Å. A measured place of H is often rough, above all where it was found with X-rays, which hardly see H and put it too near the atom that it is bonded to.", "Measured: volume 9.37 Å³/atom (190 K, diffraction)."], "structure": {"cell": {"a": 4.322, "b": 7.912, "c": 10.866, "alpha": 74.58, "beta": 86.18, "gamma": 81.06}, "sites": [["C", "2i", 0.054, 0.2783, 0.2021], ["C", "2i", 0.0496, 0.5707, 0.3006], ["C", "2i", 0.1017, 0.5706, 0.6336], ["C", "2i", 0.0986, 0.719, 0.6803], ["C", "2i", 0.2034, 0.4168, 0.135], ["C", "2i", 0.2052, 0.5634, 0.1846], ["C", "2i", 0.2486, 0.8687, 0.6075], ["C", "2i", 0.3953, 0.8391, 0.1616], ["C", "2i", 0.4171, 0.0413, 0.9369], ["H", "2i", 0.0518, 0.1646, 0.1648], ["H", "2i", 0.0415, 0.6855, 0.3378], ["H", "2i", 0.1626, 0.9065, 0.1795], ["H", "2i", 0.2249, 0.5659, 0.5439], ["H", "2i", 0.1923, 0.1181, 0.9541], ["H", "2i", 0.3219, 0.4146, 0.0444], ["H", "2i", 0.3738, 0.8522, 0.5181], ["H", "2i", 0.3666, 0.9377, 0.8949], ["H", "2i", 0.5157, 0.7914, 0.2523], ["O", "2i", 0.2409, 1.007, 0.6389], ["O", "2i", 0.3621, 0.6909, 0.1128]], "relaxed_in": "r²SCAN+rVV10", "before_relaxation": {"source": "a measured one from the Crystallography Open Database", "space_group": "P-1", "cell": {"a": 4.497, "b": 7.951, "c": 11.068, "alpha": 73.85, "beta": 84.79, "gamma": 80.9}, "sites": [["C", "2i", 0.0437, 0.2847, 0.2027], ["C", "2i", 0.046, 0.5724, 0.2989], ["C", "2i", 0.1068, 0.567, 0.6362], ["C", "2i", 0.108, 0.7124, 0.6819], ["C", "2i", 0.1963, 0.4207, 0.1369], ["C", "2i", 0.2004, 0.5651, 0.1851], ["C", "2i", 0.2633, 0.8608, 0.6104], ["C", "2i", 0.3898, 0.8393, 0.1598], ["C", "2i", 0.4238, 0.0419, 0.9378], ["H", "2i", 0.041, 0.187, 0.1694], ["H", "2i", 0.0453, 0.6711, 0.3315], ["H", "2i", 0.1892, 0.9045, 0.1742], ["H", "2i", 0.213, 0.5627, 0.5587], ["H", "2i", 0.2292, 0.1117, 0.9543], ["H", "2i", 0.2991, 0.4169, 0.0586], ["H", "2i", 0.3752, 0.8496, 0.5353], ["H", "2i", 0.3794, 0.9468, 0.9033], ["H", "2i", 0.4914, 0.797, 0.2406], ["O", "2i", 0.259, 0.9976, 0.6404], ["O", "2i", 0.3584, 0.6924, 0.1124]]}}, "notes_on_the_results": {"notes": ["DFT reaches this structure both by itself and after a learned potential has taken the relaxation's first steps. No distortion of lower symmetry was looked for, except any that an order of spins or orbitals brings, so the crystal may be unstable against one.", "Its volume ends 6% smaller than in the measured structure from which it began. The calculation leaves out thermal and zero-point expansion.", "The strongest bonds, judged by their lengths, form separate C₁₈H₁₈O₄ groups, and the shortest contact between those is H–H at 1.99 Å. Between atoms other than H it is C–C at 3.33 Å.", "No moments survive from a start with parallel spins.", "The band gap is indirect, from a point near k = (0.51, 0.24, −0.26) to a point near k = (−0.1, 0.16, 0.41). The least direct gap lies at a point near k = (0.41, −0.27, 0.32). Here k is in the reciprocal axes of the conventional cell."]}, "run_times": {"relaxation_and_ground_state": ["The learned potential PET-MAD, first guess at the structure, which DFT may not use (40 atoms): 29 s on 4 vCPUs (AMD EPYC).", "r²SCAN+rVV10 single point, 2 runs (40 atoms, 30 k-points, spin-polarised): 11 to 12 s each on 16 vCPUs (Intel Xeon).", "r²SCAN+rVV10 relaxation, 5 runs (40 atoms): from 12 s (30 k-points, 2 steps) to 37 s (30 k-points, 16 steps) on 16 vCPUs (Intel Xeon), summing to 2.0 min.", "r²SCAN+rVV10 single point with band energies, 3 runs (40 atoms, 30 k-points): from 7 s (bands at 15 k-points) to 27 s (bands at 112 k-points) on 16 vCPUs (Intel Xeon), summing to 45 s.", "Together these used 53 vCPU-minutes."]}}